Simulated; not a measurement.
{"formula": "Ba3Hf2Se7", "space_group": "I4/mmm", "property": "Seebeck coefficient against doping and temperature", "of": {"carriers": "electrons"}, "method": {"name": "Boltzmann equation at a constant relaxation time, on HSE06's bands with spin–orbit coupling, as our own script fitted them to its levels and r²SCAN's", "program": "The DFT code and BoltzTraP2 26.3.1", "known_error": "In our tests on 16 doped crystals with gaps under 1 eV in r²SCAN, it missed 66 measured coefficients by 20 μV/K in the median, and nine in ten by under 70. Our checks add no k-points between the lines that a note describes, so a value can occasionally be off by several times what they show, above all where many bands cross near an edge, as in a supercell."}, "notes": ["Each mass is that of one parabolic band with as many electrons and the same conductivity or Seebeck coefficient. Those are of the electrons alone, and count the undoped crystal's own among them.", "While one sign of carrier conducts, the coefficient depends on how the relaxation time changes with energy, and not on its length. The second set of values has scattering in proportion to the density of states, which in doped crystals missed measurements by more, nearly always falling short, and sometimes had the wrong sign.", "The highest power factor is sought among the dopings of 10¹⁷ to 10²¹ per cm³ that give the coefficient the carriers' own sign, and leave the Fermi level within 0.5 eV of the gap.", "Doping only moves the Fermi level in the static crystal's bands, which is crude at 10²¹ per cm³. Phonon drag and polarons are left out, and whether the crystal can be so doped or so heated isn't calculated."], "caution": "Some of these results are doubtful; see the notes after them.", "structure": {"cell": {"a": 5.172, "c": 26.568}, "sites": [["Ba", "2a", 0, 0, 0], ["Ba", "4e", 0, 0, 0.1804], ["Hf", "4e", 0, 0, 0.3991], ["Se", "2b", 0, 0, 0.5], ["Se", "4e", 0, 0, 0.3008], ["Se", "8g", 0, 0.5, 0.0958]], "relaxed_in": "r²SCAN+rVV10", "starting_structure": "a calculated one from the Alexandria database"}, "values": {"net_doping_per_cm3": [1e+18, 1e+19, 1e+20, 1e+21], "seebeck_coefficient_microvolt_per_K": {"300 K": [-402, -208, -67, null], "600 K": [-488, -292, -115, null], "900 K": [-510, -337, -150, null]}, "seebeck_coefficient_with_scattering_by_density_of_states_microvolt_per_K": {"300 K": [-372, -175, -49, null], "600 K": [-446, -250, -90, null], "900 K": [-487, -300, -123, null]}, "seebeck_coefficient_by_axis_microvolt_per_K": {"a": {"300 K": [-402, -208, -67, null], "600 K": [-488, -292, -115, null], "900 K": [-514, -337, -150, null]}, "c": {"300 K": [null, null, null, null], "600 K": [null, null, null, null], "900 K": [null, null, null, null]}}, "conductivity_over_relaxation_time_1e18_per_ohm_m_s": {"300 K": [0.12, 1.2, 11, null], "600 K": [0.11, 1.1, 10, null], "900 K": [0.11, 1.0, 9.7, null]}, "conductivity_over_relaxation_time_by_axis_1e18_per_ohm_m_s": {"a": {"300 K": [0.18, 1.7, 16, null], "600 K": [0.17, 1.6, 15, null], "900 K": [0.17, 1.6, 15, null]}, "c": {"300 K": [null, null, null, null], "600 K": [null, null, null, null], "900 K": [null, null, null, null]}}, "undoped_seebeck_coefficient_microvolt_per_K": {"600 K": -603, "900 K": -440}, "undoped_seebeck_coefficient_with_scattering_by_density_of_states_microvolt_per_K": {"600 K": -803, "900 K": -566}, "undoped_seebeck_coefficient_by_axis_microvolt_per_K": {"a": {"600 K": -698, "900 K": -483}, "c": {"600 K": 1001, "900 K": 748}}, "undoped_conductivity_over_relaxation_time_1e18_per_ohm_m_s": {"600 K": 0.00093, "900 K": 0.037}, "undoped_conductivity_over_relaxation_time_by_axis_1e18_per_ohm_m_s": {"a": {"600 K": 0.0013, "900 K": 0.053}, "c": {"600 K": 0.00016, "900 K": 0.0039}}, "undoped_carriers_of_each_sign_per_cm3": {"600 K": 7100000000000000.0, "900 K": 3.1e+17}, "fermi_level_above_the_conduction_band_bottom_eV": {"300 K": [-0.06, 0.01, 0.14, null], "600 K": [-0.17, -0.05, 0.13, null], "900 K": [-0.3, -0.12, 0.11, null]}, "conductivity_mass_in_electron_masses": {"300 K": [0.24, 0.24, 0.27, null], "600 K": [0.26, 0.26, 0.28, null], "900 K": [0.27, 0.27, 0.29, null]}, "seebeck_mass_in_electron_masses": {"300 K": [0.49, 0.48, 0.49, null], "600 K": [0.48, 0.48, 0.46, null], "900 K": [0.46, 0.46, 0.44, null]}, "highest_power_factor_over_relaxation_time_1e10_W_per_m_K2_s": {"300 K": 5.8, "600 K": 14, "900 K": 22}, "doping_at_that_power_factor_per_cm3": {"300 K": 4e+19, "600 K": 6e+19, "900 K": 9e+19}, "seebeck_coefficient_at_that_power_factor_microvolt_per_K": {"300 K": -113, "600 K": -150, "900 K": -162}, "gap_of_these_bands_eV": 0.94}, "ground_state": {"method": "r²SCAN+rVV10", "program": "dft", "energy_above_hull_meV_per_atom": 50, "magnetic_order": "none"}, "notes_on_the_results": {"notes": ["The bands are r²SCAN's, corrected by a fit to HSE06's own levels at 36 k-points. Near the edges the fit misses a point that is left out of it by about 3 meV, on average.", "The bands have a gap of 0.94 eV, against a gap of 0.61 eV in r²SCAN with spin–orbit coupling.", "The sums count the calculated bands' states within 1.2 eV of the band edges, with BoltzTraP2's limit on the Fermi function's argument (fd._FD_XMAX) set to 60. For the second set, our script finds the mean squared velocity at each energy in bins of 0.005 meV, on up to eight randomly shifted k-meshes.", "BoltzTraP2 interpolated the bands from 419 k-points that symmetry leaves distinct, and misses further points near the edges by about 1 meV. The crystal's lattice planes lie up to 13.3 Å apart, so each k-point near a band edge was put on a line of 16 across the zone, at right angles to those planes. As a check, the sums were repeated with lines of half as many, and with a Fourier series that is smoother from one line to the next, each time with other random shifts. That changes the given tables of Seebeck coefficients and conductivities by 2% or less, with a coefficient's size taken as at least 86 μV/K and at most 500. The values along an axis are null wherever it conducts under 2% as well as the best, since the fit's errors of a few meV can exceed the bands' own dispersion along it.", "The undoped crystal's own electrons and holes change the coefficient by 10 μV/K or more up to 10¹⁸ per cm³ at 900 K, and the second set's often at heavier doping and lower temperature too. Those values hang on the gap, and on giving electrons and holes the same relaxation time.", "The undoped values hang on the gap, and the coefficient above all on the assumption that electrons and holes have the same relaxation time. At 600 K they hold only for a perfect crystal, since a real one's defects can outnumber so few carriers. At 300 K so few carriers cross the gap that they aren't given.", "A Seebeck coefficient is also null where the Fermi level would lie over 0.5 eV beyond the gap, which wasn't calculated.", "The values without an axis are for grains of all orientations side by side. It can conduct under 5% as well along c as it does at best, so the coefficient there is of little use, and a few carriers of the other sign can set it.", "The remaining notes are on the crystal's structure and ground state.", "At its size, the gap in r²SCAN+rVV10 is typically 20 to 40% too narrow, by our tests, and can be under half the real one."]}, "run_times": {"this_property": ["r²SCAN single point, 2 runs (12 atoms): 10 s (25 k-points) and 15 s (100 k-points) on 4 vCPUs (AMD EPYC).", "r²SCAN single point with band energies (12 atoms, 72 k-points, bands at 57 k-points): 12 s on 16 vCPUs (AMD EPYC).", "r²SCAN single point with band energies (12 atoms, 72 k-points, bands at 20 k-points): 22 s on 4 vCPUs (AMD EPYC).", "r²SCAN+SOC single point with band energies, 6 runs (12 atoms, 64 k-points): from 22 s (bands at 6 k-points) to 76 s (bands at 43 k-points) on 16 vCPUs, summing to 4.1 min.", "Gaussian-process model of a hybrid's correction to the bands, 3 runs: 1 to 2 s each on 4 vCPUs (AMD EPYC), summing to 5 s.", "HSE06+SOC single point with band energies, 5 runs (12 atoms, 25 k-points, bands at 6 k-points, light settings): 1.8 to 3.9 min each on 32 vCPUs (Intel Xeon), summing to 14 min.", "r²SCAN+SOC single point with band energies, 4 runs (12 atoms, 64 k-points): from 1.9 min (bands at 70 k-points) to 2.3 min (bands at 69 k-points) on 16 vCPUs (Intel Xeon), summing to 8.2 min.", "BoltzTraP2, band interpolation and Boltzmann transport, 3 runs (12 atoms, 10 bands): from 12 s (250 irreducible k-points) to 17 s (419 irreducible k-points) on 4 vCPUs (Intel Xeon), summing to 45 s.", "Together these used 11 vCPU-hours."]}}